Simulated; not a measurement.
{"formula": "Fe2TiIn", "space_group": "P4/mmm", "property": "optical response and colour of a metal", "method": {"name": "r²SCAN", "program": "dft", "known_error": "In our tests on 21 metals, its reflectance near 633 nm missed the measured one by 4 percentage points in the median, but by 19 to 28 in copper, TiN and AuAl₂, and in an earlier test by 38 in VN."}, "notes": ["The spectrum is that of independent particles, without local fields or spin–orbit coupling. The free electrons' damping isn't calculated, but taken as 0.1 eV. The transitions between bands are smeared by 0.1 eV, and their lifetimes, which would smooth peaks and dips, are left out.", "A reflectance is a flat surface's at normal incidence, and the colour is that of its mirror reflection in daylight. They and ε are means over polarisations. The film is free-standing and has that mean ε, and the sunlight is AM1.5G. The sphere is far smaller than the wavelength, and a value for a range is a mean over photon energy. The dip is the lowest clear local minimum from 390 to 750 nm, and its place is only rough.", "These are the figures of the magnetic order that is given, and can change much with that order. The plasma energy and colour can be far off if the moments are false.", "The lowest plasmon is taken as the first energy at which ε₁ rises through zero with an ε₂ under 2, or under 5 if that zero is sharp. The strongest peak of energy loss can lie far higher. Over 8 eV ε₁ often grazes zero, so the plasmon can be many eV wide, and another zero could have counted. Its energy hasn't been tested against measurement.", "The remaining notes are on the crystal's structure and ground state.", "r²SCAN puts the magnetic metals Cr, Fe and Co too low in energy beside many of their compounds, so one that has been made can seem unstable, most of all where that element is among its competing phases.", "r²SCAN can give a metal moments that are too large, or that the real one lacks, and can choose the wrong order."], "caution": "The crystal's structure or ground state is in some doubt; see the notes after the results.", "structure": {"cell": {"a": 4.197, "c": 3.458}, "sites": [["Fe", "2e", 0, 0.5, 0.5], ["Ti", "1a", 0, 0, 0], ["In", "1c", 0.5, 0.5, 0]], "relaxed_in": "r²SCAN", "starting_structure": "a guess, made by putting other elements into a known structure and scaling its cell"}, "values": {"unscreened_plasma_energy_of_free_electrons_eV": 4.64, "least_unscreened_plasma_energy_over_polarisations_eV": 4.08, "polarisation_of_plasmon_and_onset": "along c", "lowest_plasmon_eV": 14.62, "interband_onset_eV": null, "reflectance_percent": {"450 nm": 46, "550 nm": 50, "633 nm": 56, "650 nm": 57}, "permittivity_at_633_nm": {"ε1": -4.3, "ε2": 16}, "dip_in_reflectance": {"wavelength_nm": 480, "reflectance_percent": 45}, "interband_ε2": {"0.5 eV": 59, "0.75 eV": 31, "1 eV": 30, "1.25 eV": 27, "1.5 eV": 25, "2 eV": 15, "3 eV": 13, "5 eV": 5.6}, "plasmonic_quality_−ε1/ε2_at_633_nm": 0.27, "colour_CIELAB": {"L*": 76, "a*": 3, "b*": 5, "C*": 6}, "sunlight_absorbed_by_an_opaque_piece_percent": 41, "daylight_through_a_10_nm_film_percent": 31, "width_of_hyperbolic_range_eV": 0.0, "absorption_of_a_small_sphere_in_water_um2_per_um3": {"400 to 700 nm": 17, "700 to 1350 nm": 5.4}, "mean_interband_ε2_from_800_to_2500_nm": 31}, "ground_state": {"method": "r²SCAN", "program": "dft", "energy_above_hull_meV_per_atom": 203, "magnetic_order": "ferrimagnetic"}, "notes_on_the_results": {"notes": ["The free electrons' plasma energy is 4.64 eV (4.1 across c and 5.6 along c). The plasmon is given for light polarised along c, where the crystal conducts best. That polarisation's ε₁ first rises through zero at 2.55 eV, but with an ε₂ of 10 that is too damped to count as a plasmon. The lowest zero that is sharp, or has little loss, is the plasmon at 14.62 eV.", "For light polarised along c, the ε₂ of the transitions between bands is already over 1 at 0.3 eV, the lowest energy that is looked at, so no onset is given. A clear window, in which it stays under 1 just above the plasmon, is looked for only where the plasmon lies under 5 eV.", "At 633 nm, depending on the polarisation, it reflects 54% across c and 60% along c, a contrast of 7 points by the unrounded values.", "The absorption of a small sphere of it in water has no strong, clear peak between 0.5 and 5 eV, but rises to 85 μm² per μm³ by 5 eV. The sphere's plasmon needs ε₁ near −3.5 and a small ε₂.", "From 2.15 eV to 2.54 eV, ε₁ is negative for one polarisation and positive for another, and that is the widest of several such stretches. But to count as hyperbolic it has to be larger in size than ε₂ in both, and no such range is 0.05 eV wide. Within that stretch it comes nearest at 2.47 eV, where ε is 1.9 + 14i across c and −1.4 + 9.9i along c.", "The remaining notes are on the crystal's structure and ground state.", "Another structure of this formula, one from the Materials Project in space group Fm-3m, lies 27 meV per atom below the crystal."]}, "run_times": {"this_property": ["r²SCAN single point with independent-particle optics (4 atoms, 3,328 k-points, 832-point k-mesh for the optics, 67 bands, k·p interpolation between the k-points, spin-polarised): 83 s on 4 vCPUs (AMD EPYC)."]}}